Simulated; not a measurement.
{"formula": "SrCaAsI", "space_group": "R3m", "property": "relaxed structure and formation energy", "method": {"name": "r²SCAN+rVV10", "program": "dft"}, "notes": ["A learned potential took the relaxation's first steps, and DFT finished it. No distortion of lower symmetry was looked for, except any that an order of spins or orbitals brings, so the crystal may be unstable against one.", "The values with spin–orbit coupling rest on a further run, with no atom moved. All the others leave it out.", "The hull is built from a list of measured and predicted phases of these elements, in the same method. Most of those were relaxed by a learned potential and then loosely by DFT, which in a few left the potential's cell as it was.", "Our list of phases has no other structure of this formula, so none was compared.", "The gap in r²SCAN+rVV10 is typically 20 to 30% too narrow, by our tests."], "values": {"formation_energy_eV_per_atom": -1.674, "energy_above_hull_meV_per_atom": 6, "cohesive_energy_eV_per_atom": 3.84, "band_gap_eV": 1.76, "gap_is_direct": false, "least_direct_gap_eV": 1.99, "density_g_per_cm3": 4.16, "volume_Å3_per_atom": 32.88, "magnetic_order": "none", "formation_energy_with_spin_orbit_eV_per_atom": -1.667, "band_gap_with_spin_orbit_eV": 1.67, "least_direct_gap_with_spin_orbit_eV": 1.96, "dimensions_of_bonding": 3, "is_polar": true, "nearest_neighbours_Å": {"Ca–As": 2.93, "Sr–As": 3.05, "Ca–I": 3.42}, "neighbours": {"Sr": "3 As at 3.05 Å and 3 I at 3.49 Å [SrAs₃I₃ octahedron, angles 80 to 94°]", "Ca": "3 As at 2.93 Å and 3 I at 3.42 Å [CaAs₃I₃ octahedron, angles 82 to 100°]", "As": "3 Ca at 2.93 Å and 3 Sr at 3.05 Å", "I": "3 Ca at 3.42 Å and 3 Sr at 3.49 Å"}, "shortest_distances_of_other_pairs_Å": {"Sr–Ca": 3.95}, "lowest_mixture_of_other_formulas": [{"formula": "Ca2AsI", "space_group": "R-3m", "share_of_atoms": 0.5, "formation_energy_eV_per_atom": -1.653, "structure_is_from": "the Materials Project"}, {"formula": "Sr2AsI", "space_group": "R-3m", "share_of_atoms": 0.5, "formation_energy_eV_per_atom": -1.707, "structure_is_by_analogy": true}], "energy_above_that_mixture_meV_per_atom": 6}, "structure": {"cell": {"a": 4.475, "c": 22.756}, "sites": [["Sr", "3a", 0, 0, 0], ["Ca", "3a", 0, 0, 0.4649], ["As", "3a", 0, 0, 0.7379], ["I", "3a", 0, 0, 0.2302]], "relaxed_in": "r²SCAN+rVV10", "before_relaxation": {"source": "a calculated one from the Open Quantum Materials Database", "space_group": "R3m", "cell": {"a": 4.504, "c": 23.115}, "sites": [["Sr", "3a", 0, 0, 0], ["Ca", "3a", 0, 0, 0.4638], ["As", "3a", 0, 0, 0.7374], ["I", "3a", 0, 0, 0.2302]]}}, "notes_on_the_results": {"notes": ["Through its 3 As and 3 I, Sr shares edges with 6 Sr and 6 Ca, and corners with 6 Ca. Through its 3 As and 3 I, Ca shares edges with 6 Sr and 6 Ca, and corners with 6 Sr.", "The formation energy is relative to fcc Sr (ferromagnetic in r²SCAN+rVV10, unlike the real metal; the moments lower that metal by about 8 meV per Sr atom), fcc Ca, grey As and solid I₂.", "No moments survive from a start with parallel spins.", "The band gap is indirect, from Γ to the zone-boundary point k = (0, 0.5, 1). The least direct gap lies at the zone-boundary point k = (0, 0.5, 1). Here k is in the reciprocal axes of the conventional cell."], "on_the_method": {"known_error": "On compounds with a large volume per atom in our tests, it missed measured formation enthalpies by 0.06 eV per atom and volumes by 1.7% on average. Its competing phases and elements may have used any of our builds. Put on one zero, their energies agreed within 0.13 meV per atom in nine of ten, but about one magnetic run in fifty ended in another state."}}, "run_times": {"relaxation_and_ground_state": ["The learned potential PET-MAD, first guess at the structure, which DFT may not use (4 atoms): 10 s on 4 vCPUs (AMD EPYC).", "r²SCAN+rVV10 single point, 3 runs (4 atoms): from 5 s (49 k-points) to 9 s (338 k-points) on 4 vCPUs (Intel Xeon), summing to 22 s.", "r²SCAN+rVV10 relaxation (4 atoms, 64 k-points, 5 steps): 10 s on 4 vCPUs (Intel Xeon).", "r²SCAN+rVV10 single point with band energies, 2 runs (4 atoms, 64 k-points): 6 s (bands at 8 k-points) and 17 s (bands at 69 k-points) on 4 vCPUs (Intel Xeon).", "r²SCAN+rVV10+SOC single point with band energies (4 atoms, 49 k-points, bands at 10 k-points): 16 s on 4 vCPUs (Intel Xeon).", "Together these used 5.4 vCPU-minutes."]}}